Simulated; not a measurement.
{"formula": "SrO", "space_group": "P6_3/mmc", "property": "relaxed structure and formation energy", "method": {"name": "r²SCAN", "program": "dft", "known_error": "On oxides and halides in our tests, it missed measured formation enthalpies by 0.07 eV per atom and volumes by 1% on average. Its competing phases and elements may have used any of our builds. Put on one zero, their energies agreed within 0.13 meV per atom in nine of ten, but about one magnetic run in fifty ended in another state."}, "notes": ["A learned potential took the relaxation's first steps, and DFT finished it. No distortion of lower symmetry was looked for, except any that an order of spins or orbitals brings, so the crystal may be unstable against one.", "The hull is built from a list of measured and predicted phases of these elements, in the same method. Most of those were relaxed by a learned potential and then loosely by DFT, which in a few left the potential's cell as it was.", "The formation energy is relative to fcc Sr (ferromagnetic in r²SCAN, unlike the real metal; the moments lower that metal by about 8 meV per Sr atom) and O₂ molecules.", "The gap in r²SCAN is typically 20 to 30% too narrow, by our tests."], "structure": {"cell": {"a": 3.547, "c": 6.209}, "sites": [["Sr", "2c", "1/3", "2/3", 0.25], ["O", "2a", 0, 0, 0]], "relaxed_in": "r²SCAN", "before_relaxation": {"source": "a calculated one from the Open Quantum Materials Database", "space_group": "P6_3/mmc", "cell": {"a": 3.55, "c": 6.194}, "sites": [["Sr", "2c", "1/3", "2/3", 0.25], ["O", "2a", 0, 0, 0]]}}, "values": {"formation_energy_eV_per_atom": -2.885, "energy_above_hull_meV_per_atom": 91, "cohesive_energy_eV_per_atom": 5.2, "band_gap_eV": 3.54, "gap_is_direct": false, "least_direct_gap_eV": 3.69, "density_g_per_cm3": 5.09, "volume_Å3_per_atom": 16.92, "magnetic_order": "none", "dimensions_of_bonding": 3, "is_polar": false, "nearest_neighbours_Å": {"Sr–O": 2.57}, "neighbours": {"Sr": "6 O at 2.57 Å [SrO₆ trigonal prism]", "O": "6 Sr at 2.57 Å"}, "shortest_distances_of_other_pairs_Å": {"Sr–Sr": 3.55}, "lowest_mixture_of_other_formulas": [{"formula": "Sr3O2(O2)", "space_group": "Pnma", "share_of_atoms": 0.875, "formation_energy_eV_per_atom": -2.452, "structure_is_by_analogy": true}, {"formula": "Sr", "share_of_atoms": 0.125}], "energy_above_that_mixture_meV_per_atom": -739}, "measured": ["Measured on SrO (Fm-3m): band gap 5.7 eV.", "Measured on SrO (Fm-3m): band gap 5.8 eV.", "Measured on SrO (Fm-3m): cohesive energy 240 kcal/mol.", "Measured on SrO (Fm-3m): cohesive energy 5.205 eV per atom.", "Measured on SrO (Fm-3m): cohesive energy 1002 kJ/mol (atomization energy of the solid, per formula unit).", "Measured on SrO (rock salt, Fm-3m): density 4.99 g/cm³ (300 K, X-ray density).", "Measured on SrO (cubic, Fm-3m): density 5.1 g/cm³ (298 K).", "Measured on SrO (Fm-3m): formation enthalpy -589.1 kJ/mol, or -3.053 eV/atom (298 K).", "Measured on SrO (NaCl type, Fm-3m): formation enthalpy -592 kJ/mol (298 K).", "Measured on SrO (Fm-3m): formation enthalpy -141.2 kcal/mol.", "Measured on SrO (NaCl structure, Fm-3m): smallest direct gap 5.79 eV (2 K, at X).", "Measured on SrO (Fm-3m): volume 14.99 Å³/atom (diffraction).", "Measured on SrO (Fm-3m): volume 17.01 Å³/atom (diffraction).", "Measured on SrO (Fm-3m): volume 17.18 Å³/atom (diffraction)."], "notes_on_the_results": {"notes": ["Through its 6 O, Sr shares edges with 12 Sr, and corners with 6 Sr (Sr–O–Sr 180°).", "The crystal lies 91 meV per atom above another structure of this formula, a measured one (COD 7200689) in space group Fm-3m. That structure has a formation energy of −2.976 eV per atom and 17.2 Å³ per atom, and is listed with 2 atoms in its primitive cell. On its own mesh of k-points, that structure's gap is 3.8 eV in r²SCAN.", "No moments survive from a start with parallel spins.", "The band gap is indirect, from Γ to M. The least direct gap lies at Γ."]}, "run_times": {"relaxation_and_ground_state": ["The learned potential PET-MAD, first guess at the structure, which DFT may not use (4 atoms): 19 s on 4 vCPUs (AMD EPYC).", "r²SCAN single point, 2 runs (4 atoms): 6 s (196 k-points, spin-polarised) and 6 s (726 k-points) on 4 vCPUs (AMD EPYC).", "r²SCAN relaxation (4 atoms, 196 k-points, 4 steps): 5 s on 4 vCPUs (AMD EPYC).", "r²SCAN single point with band energies, 2 runs (4 atoms, 196 k-points): 4 s (bands at 8 k-points) and 5 s (bands at 91 k-points) on 4 vCPUs (AMD EPYC).", "Together these used 3.0 vCPU-minutes."]}}